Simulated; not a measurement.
{"formula": "V3Sb", "space_group": "Pm-3n", "property": "surface energy and work function", "of": {"face": "(1 0 0)", "terminations": ["V2Sb, with V at 1.23 Å beneath it as cut", "V, with V2Sb at 1.23 Å beneath it as cut"]}, "method": {"name": "r²SCAN on a slab", "program": "dft", "known_error": "In our r²SCAN tests, work functions were 0.2 eV too low on average and up to 0.7 (37 faces of 16 crystals), and five elements' mean surface energies within 21% of measurement; compounds' are untested."}, "notes": ["The surface stress is rough: in our test on one face of a metal, it went from 0.8 to 1.9 N/m with the mesh and the thickness.", "The cut breaks 37.4 V–V (2.45 to 3.00 Å) and 24.9 V–Sb (2.74 Å) bonds per nm², for the two new faces together.", "The slab's two sides differ, so its energy and stress are their means, and any pair of numbers is in the order of the terminations.", "The slab is bare and stoichiometric. A learned potential (PET-OMat) chose its cut and starting positions, from which r²SCAN relaxed it, with its middle held. A reconstruction may have been missed, and no other thickness was tried.", "The values leave out spin–orbit coupling."], "values": {"mean_surface_energy_J_per_m2": 2.3, "work_function_eV": [4.0, 3.65], "mean_tensile_surface_stress_averaged_over_directions_N_per_m": 1.7, "outer_atoms_move_out_from_slab_middle_A": [{"V": -0.26, "Sb": 0.27}, {"V": -0.14}]}, "structure": {"cell": {"a": 4.905}, "sites": [["V", "6c", 0.25, 0, 0.5], ["Sb", "2a", 0, 0, 0]], "relaxed_in": "r²SCAN", "starting_structure": "a measured one from the Crystallography Open Database", "slab": {"atoms": 24, "thickness_A": 14.7, "surface_cell": {"a": 4.9, "b": 4.9, "gamma": 90.0}}}, "ground_state": {"method": "r²SCAN", "program": "dft", "energy_above_hull_meV_per_atom": 0, "magnetic_order": "none"}, "notes_on_the_results": {"notes": ["Another cut of this face gives 2.23 J/m²."]}, "run_times": {"this_property": ["The learned potential PET-OMat, first guess at the structure, which DFT may not use (8 atoms): 7 s on 4 vCPUs (AMD EPYC).", "The learned potential PET-OMat, screening and relaxations of candidate slabs, 3 runs (at most 112 atoms): from 38 s (1 face) to 2.8 min (8 faces) on 16 vCPUs (AMD EPYC), summing to 4.2 min.", "r²SCAN relaxation in a fixed cell, 2 runs (cell with vacuum, 7 steps): 64 s (24 atoms, 48 k-points) and 91 s (48 atoms, 30 k-points) on 16 vCPUs.", "r²SCAN relaxation in a fixed cell (24 atoms, 64 k-points, cell with vacuum, 7 steps): 5 s on one H100 GPU.", "r²SCAN relaxation in a fixed cell, 2 runs (cell with vacuum, 6 steps): 2.5 min (24 atoms, 48 k-points) and 2.9 min (48 atoms, 36 k-points) on 4 vCPUs.", "r²SCAN single point, 3 runs (cell with vacuum): from 30 s (24 atoms, 144 k-points) to 62 s (24 atoms, 96 k-points) on 16 vCPUs (AMD EPYC), summing to 2.4 min.", "r²SCAN single point, 5 runs: from 28 s (8 atoms, 1,824 k-points) to 2.8 min (8 atoms, 1,848 k-points) on 4 vCPUs, summing to 5.6 min.", "r²SCAN single point (48 atoms, 64 k-points, cell with vacuum): 4 s on one H100 GPU.", "Together these used 3.2 vCPU-hours and 9 s of an H100.", "These runs were for 5 cuts of its faces together."]}}